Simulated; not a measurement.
{"material": "amorphous Hf₄₈Y₂₅La₁₈Al₉ oxide", "family": "amorphous high-κ oxides", "design": {"base": "Hf", "second": "La", "second_percent": 18, "third": "Y", "third_percent": 25, "fourth": "Al", "fourth_percent": 9, "nitrogen": 0}, "nominal_atomic_percent": {"Al": 3.28, "Hf": 17.52, "La": 6.57, "O": 63.5, "Y": 9.12}, "method": "One cell of this glass, which learned potentials quenched from the melt and DFT then relaxed. One cell's values scatter about the glass's. Springs kept the hot anions from pairing. So fast a quench leaves more disorder than a real glass has, and the composition may really crystallise or unmix. VASP then calculated the cells in r²SCAN+rVV10 at one k-point, without spin. A learned potential proposes how the ions follow a strain or a field, and directions in which it slides are pinned. That can leave one cell's modulus a fifth too high. The moduli are Voigt's averages, an upper bound. Neighbours are counted within 1.32 times the cation's usual distance to its three nearest anions, and their means are over the cations. The mean bond length averages each kind of bond's median. The formation energy is from the elements' crystals and molecules, with no correction. The electrons' responses are plain r²SCAN's. The spectrum is of independent electrons on a finer mesh, with the empty bands raised by HSE06's shift. Tauc's line is fitted where α is 30,000 to 200,000 per cm, and no gap is given where it ends well below the cells' lowest transitions. The index is at 633 nm, from ε∞ in a finite field, with that spectrum's dispersion.", "check_against_measurements": {"summary": "Against measurements on dense films and bulk glasses of oxides and oxynitrides, this method's mean error, and its root-mean-square error in a change, were: density 1% low and 5% (45 cases); Young's modulus 18% low and 21% (29 cases); index 1% high and 3% (34 cases); dielectric constant κ 3% low and 37% (76 cases); Tauc gap 13% low and 23% (31 cases, and 1 with no value). Over amorphous materials of all sorts, they were 1% high and 2% for 50 bond lengths, and 1% high and 13% for 53 coordination numbers. No formation energy or thermal conductivity was compared.", "properties": {"density": {"bar": "met", "least_change_taken_as_resolved": "12%"}, "Young's modulus": {"bar": "missed, with an error in a change of 21% (23% among films), against a bar of 11% and 64% for predicting no change", "least_change_taken_as_resolved": "26%"}, "refractive index": {"bar": "missed, with an error in a change of 4.1% among films, against a bar of 3.5% and 19% for predicting no change", "least_change_taken_as_resolved": "7%"}, "dielectric constant κ": {"bar": "missed, with an error in a change of 37% (45% among films), against a bar of 15% and 90% for predicting no change", "least_change_taken_as_resolved": "57%"}, "Tauc gap": {"bar": "missed, with an error in a change of 23%, against a bar of 9% and 39% for predicting no change", "least_change_taken_as_resolved": "26%"}, "mean bond length": {"bar": "missed, with an error in a change of 2.7% among films, against a bar of 2% and 22% for predicting no change", "least_change_taken_as_resolved": "4%"}, "mean coordination number": {"bar": "missed, with an error in a change of 13% (15% among films), against a bar of 10% and 69% for predicting no change", "least_change_taken_as_resolved": "17%"}}}, "atoms_in_the_cell": {"Al": 3, "Hf": 18, "La": 6, "O": 63, "Y": 9}, "density_g_per_cm3": 7.474, "youngs_modulus_gpa": 123.47, "mean_coordination": 6.444, "mean_bond_length_angstrom": 2.219, "formation_energy_ev_per_atom": -3.749, "bulk_modulus_gpa": 107.525, "shear_modulus_gpa": 47.176, "failures": [], "structure_from_the_learned_potential": {"cubic_cell_side_angstrom": 11.015, "positions_angstrom": {"Al": [[1.903, 1.271, 8.528], [7.545, 3.569, 6.936], [8.078, 0.626, 7.303]], "Hf": [[7.272, 9.029, 3.158], [9.54, 8.518, 1.251], [5.371, 6.454, 7.964], [4.726, 6.676, 3.175], [2.668, 3.193, 2.788], [5.462, 8.429, 0.245], [0.021, 5.851, 3.124], [2.056, 8.981, 4.564], [4.898, 10.664, 8.617], [3.813, 5.533, 0.196], [7.131, 0.649, 10.73], [10.349, 5.476, 7.004], [10.117, 9.259, 5.875], [2.745, 4.475, 8.37], [3.328, 1.551, 5.631], [9.025, 3.036, 1.871], [9.824, 2.479, 9.433], [7.701, 6.072, 1.916]], "La": [[0.519, 0.341, 2.483], [2.162, 8.44, 0.837], [8.004, 8.48, 8.588], [5.437, 9.398, 5.762], [7.521, 4.977, 9.937], [10.964, 2.451, 5.661]], "O": [[0.899, 8.127, 9.77], [4.446, 8.768, 7.925], [7.374, 4.128, 1.109], [5.659, 6.243, 1.144], [10.75, 3.463, 7.871], [2.929, 3.61, 6.502], [5.81, 1.234, 1.156], [3.158, 6.547, 1.818], [3.855, 7.473, 10.365], [0.345, 4.898, 5.147], [3.433, 10.579, 4.851], [3.757, 4.805, 3.733], [8.784, 4.476, 6.051], [9.671, 7.188, 6.069], [1.103, 4.364, 2.422], [6.394, 4.907, 7.168], [9.491, 0.411, 6.153], [6.384, 7.072, 9.603], [1.184, 7.186, 4.05], [8.891, 10.126, 2.447], [2.727, 2.662, 9.224], [8.261, 9.382, 5.01], [2.578, 1.455, 1.65], [9.956, 9.419, 7.825], [8.825, 1.624, 0.37], [8.121, 3.281, 8.59], [5.063, 8.652, 2.299], [4.024, 3.658, 1.129], [7.348, 8.224, 1.282], [6.27, 10.679, 3.769], [8.876, 6.484, 0.318], [9.386, 6.064, 8.694], [1.174, 5.827, 7.801], [2.961, 0.021, 9.192], [2.328, 9.78, 2.679], [1.303, 8.738, 6.445], [4.56, 0.673, 6.947], [8.828, 7.35, 3.128], [6.835, 10.38, 7.464], [4.571, 4.908, 9.322], [1.667, 1.187, 6.803], [6.466, 5.348, 3.511], [9.036, 9.262, 10.514], [6.43, 9.842, 10.079], [7.574, 2.4, 3.081], [4.318, 2.086, 3.799], [5.704, 1.335, 9.546], [0.155, 9.778, 0.869], [8.622, 0.755, 8.994], [6.258, 7.682, 4.259], [9.28, 4.866, 2.753], [6.644, 7.508, 6.835], [9.965, 3.902, 10.845], [0.106, 7.047, 1.415], [4.191, 10.096, 0.375], [0.256, 10.025, 4.39], [2.054, 5.237, 10.268], [3.665, 7.585, 4.718], [10.024, 1.921, 3.335], [1.749, 2.087, 4.234], [7.434, 1.946, 6.266], [3.527, 6.217, 7.26], [0.393, 1.174, 9.447]], "Y": [[2.31, 7.927, 8.156], [7.722, 6.378, 5.275], [8.22, 0.742, 4.271], [2.478, 5.621, 5.354], [4.318, 10.901, 2.587], [3.885, 1.653, 10.892], [10.796, 10.094, 9.677], [5.782, 3.372, 2.651], [10.92, 5.962, 10.357]]}}, "structure_relaxed_by_dft": {"cubic_cell_side_angstrom": 10.966, "positions_angstrom": {"Al": [[1.961, 1.245, 8.497], [7.494, 3.532, 6.896], [8.075, 0.6, 7.278]], "Hf": [[7.22, 9.017, 3.148], [9.448, 8.53, 1.234], [5.28, 6.465, 7.928], [4.7, 6.657, 3.165], [2.686, 3.15, 2.761], [5.376, 8.352, 0.249], [0.043, 5.838, 3.075], [2.044, 8.953, 4.554], [4.941, 10.583, 8.581], [3.756, 5.475, 0.193], [7.291, 0.447, 10.717], [10.293, 5.471, 6.954], [10.067, 9.229, 5.859], [2.672, 4.439, 8.341], [3.341, 1.528, 5.608], [9.02, 3.051, 1.856], [9.823, 2.509, 9.41], [7.664, 6.074, 1.874]], "La": [[0.53, 0.368, 2.47], [2.103, 8.414, 0.826], [7.985, 8.346, 8.622], [5.431, 9.354, 5.742], [7.419, 4.909, 9.866], [10.964, 2.446, 5.651]], "O": [[0.769, 8.135, 9.724], [4.442, 8.655, 7.877], [7.349, 4.132, 1.094], [5.605, 6.217, 1.135], [10.795, 3.499, 7.876], [2.844, 3.583, 6.446], [5.905, 1.085, 1.155], [3.121, 6.519, 1.808], [3.754, 7.409, 10.277], [0.341, 4.9, 5.129], [3.43, 10.52, 4.835], [3.762, 4.777, 3.705], [8.76, 4.41, 6.017], [9.608, 7.161, 6.013], [1.104, 4.315, 2.41], [6.349, 4.884, 7.11], [9.488, 0.426, 6.131], [6.297, 6.993, 9.579], [1.194, 7.163, 4.012], [8.806, 10.142, 2.421], [2.825, 2.615, 9.167], [8.221, 9.371, 4.976], [2.607, 1.428, 1.623], [9.857, 9.383, 7.814], [8.896, 1.609, 0.376], [8.126, 3.257, 8.528], [5.011, 8.617, 2.316], [4.053, 3.609, 1.11], [7.261, 8.216, 1.269], [6.225, 10.653, 3.786], [8.803, 6.59, 0.234], [9.25, 6.039, 8.615], [1.096, 5.867, 7.866], [2.99, 10.932, 9.133], [2.302, 9.733, 2.674], [1.257, 8.698, 6.424], [4.58, 0.664, 6.908], [8.811, 7.388, 3.042], [6.852, 10.293, 7.458], [4.522, 4.883, 9.27], [1.688, 1.139, 6.779], [6.457, 5.34, 3.474], [8.796, 9.591, 10.579], [6.327, 9.677, 9.995], [7.571, 2.424, 3.075], [4.316, 2.082, 3.789], [5.823, 1.211, 9.53], [0.111, 9.755, 0.852], [8.679, 0.765, 8.945], [6.246, 7.639, 4.241], [9.234, 4.9, 2.716], [6.635, 7.462, 6.832], [9.893, 3.94, 10.821], [0.087, 7.017, 1.38], [4.126, 10.025, 0.383], [0.24, 9.983, 4.357], [1.999, 5.134, 10.253], [3.658, 7.548, 4.726], [10.01, 1.96, 3.327], [1.759, 2.038, 4.191], [7.394, 1.907, 6.245], [3.433, 6.164, 7.241], [0.454, 1.219, 9.423]], "Y": [[2.262, 7.928, 8.162], [7.652, 6.298, 5.279], [8.194, 0.752, 4.249], [2.467, 5.597, 5.313], [4.303, 10.84, 2.579], [3.982, 1.584, 10.84], [10.658, 10.167, 9.644], [5.778, 3.364, 2.648], [10.851, 5.965, 10.253]]}}, "run_times": ["melt and quench on the learned potential PET-MAD-S 1.6, 6 runs (96 to 104 atoms): 8,599 to 12,094 s each on 4 vCPUs (AMD EPYC).", "r²SCAN+rVV10 relaxation in VASP, 6 runs (96 to 104 atoms): 368 to 1,768 s each on 16 vCPUs (AMD EPYC, Intel Xeon).", "r²SCAN response to a field in VASP, 4 runs (96 to 104 atoms): 1,488 to 1,827 s each on 16 vCPUs (Intel Xeon).", "r²SCAN+rVV10 force constants in VASP, 4 runs (96 to 104 atoms): 709 to 1,317 s each on 16 vCPUs (AMD EPYC, Intel Xeon).", "r²SCAN+rVV10 elastic constants in VASP, 6 runs (96 to 104 atoms): 1,136 to 2,473 s each on 16 vCPUs (AMD EPYC, Intel Xeon).", "HSE06 levels in VASP, 4 runs (96 to 104 atoms): 288 to 419 s each on 16 vCPUs (AMD EPYC, Intel Xeon).", "r²SCAN optical spectrum in VASP, 4 runs (96 to 104 atoms): 702 to 1,317 s each on 16 vCPUs (AMD EPYC, Intel Xeon)."]}